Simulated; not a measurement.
{"formula": "Nb15Rh", "space_group": "Pm-3m", "property": "electric field gradients and quadrupole couplings", "method": {"name": "r²SCAN", "program": "dft", "known_error": "In our tests on 74 crystals, 83 quadrupole couplings of various elements lay typically 10% from the measured ones, and within 25% four times in five, though small ones can be far off."}, "notes": ["Vzz at other sites: Rh 0 by symmetry."], "caution": "Some of these results are doubtful; see the notes after them.", "structure": {"cell": {"a": 6.563}, "sites": [["Nb", "1a", 0, 0, 0], ["Nb", "3c", 0, 0.5, 0.5], ["Nb", "3d", 0.5, 0, 0], ["Nb", "8g", 0.2516, 0.2516, 0.2516], ["Rh", "1b", 0.5, 0.5, 0.5]], "relaxed_in": "r²SCAN", "starting_structure": "a guess, made by putting other elements into another crystal's structure, and relaxing or resizing it with learned potentials"}, "values": {"sites": null}, "ground_state": {"method": "r²SCAN", "program": "dft", "energy_above_hull_meV_per_atom": 0, "magnetic_order": "none"}, "notes_on_the_results": {"notes": ["The gradients are for atoms at rest. Vzz is the tensor's principal value of largest size, in 10²¹ V/m², and η its asymmetry. C_Q is the size of eQVzz/h, for ⁹³Nb, which has spin 9/2 and Q = −320 mb (Stone, IAEA, INDC(NDS)-0833, 2021). A site's number counts its element's sites in the structure's order. None is given as a value, since a gradient at Nb didn't settle.", "Nb1 has no gradient.", "At Nb2, Vzz = +7.35 along ⟨100⟩ and η = 0, so ⁹³Nb has C_Q = 56.9 MHz and its highest NQR line at 9.48 MHz. A coarser mesh of k-points changes it by 5%.", "The gradient at Nb3 didn't settle, since its Vzz of about −0.51 changes by 0.44 on a coarser mesh of k-points.", "At Nb4, Vzz = −1.59 along ⟨111⟩ (along its bonds to Nb and Rh) and η = 0, so ⁹³Nb has C_Q = 12.3 MHz and its highest NQR line at 2.05 MHz. A coarser mesh of k-points changes it by 16%.", "By Löwdin's projections, Nb2's d orbitals hold 4.41 electrons, and dxy + dx²−y² − (dxz + dyz)/2 − dz² is +0.02, with z along the axis of Vzz; Nb4's d orbitals hold 4.31 electrons, and dxy + dx²−y² − (dxz + dyz)/2 − dz² is +0.12, with z along the axis of Vzz. These counts move charge from anions to cations, so they compare only between sites with like neighbours, and to about 0.03 electron. A positive imbalance makes Vzz more positive, but uneven p orbitals, which aren't counted, often outweigh it.", "At another element's site that isn't called unsure, a coarser mesh of k-points may change the gradient by up to a quarter, or by 0.04 × 10²¹ V/m² where it is small."]}, "run_times": {"this_property": ["r²SCAN single point with electric field gradients, 2 runs (16 atoms): 16 s (500 k-points) and 22 s (686 k-points) on 4 vCPUs (AMD EPYC).", "r²SCAN single point (16 atoms, 686 k-points): 26 s on 4 vCPUs (AMD EPYC).", "Together these used 4.3 vCPU-minutes."]}}